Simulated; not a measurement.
{"formula": "Mg4WRh5", "space_group": "P4/mmm", "property": "Bader charges", "method": {"name": "r²SCAN, with Bader's analysis of the density", "program": "our DFT code", "known_error": "In our tests on over 100 crystals, our DFT code's and VASP's mean charges of an element differed by 0.01 e in the median, and by about 0.3 e at most, in perchlorates, where our DFT code's match a calculation with all the electrons."}, "notes": ["Sites are numbered by element in the order of the structure's list, and are given only where an element's atoms differ by 0.05 e or more.", "A Bader charge is not an oxidation state: in a salt it's usually smaller, and in an alloy it also counts how the atoms share the space.", "Our own script averages the atoms' charges, and gives any maximum of the density on a bond between two like atoms of a non-metal or metalloid to those atoms.", "Electrons between the atoms, as in an electride, count as an atom's unless the density has a maximum there.", "The values leave out spin–orbit coupling."], "structure": {"cell": {"a": 3.032, "c": 15.956}, "sites": [["Mg", "2g", 0, 0, 0.2076], ["Mg", "2g", 0, 0, 0.4022], ["W", "1a", 0, 0, 0], ["Rh", "1d", 0.5, 0.5, 0.5], ["Rh", "2h", 0.5, 0.5, 0.1008], ["Rh", "2h", 0.5, 0.5, 0.3033]], "relaxed_in": "r²SCAN", "starting_structure": "a calculated one from the Alexandria database"}, "values": {"mean_charges_e": {"Mg": 1.58, "W": 0.84, "Rh": -1.44}, "charges_of_unlike_sites_e": {"Rh1": -1.59, "Rh2": -1.15, "Rh3": -1.65}, "mean_basin_volumes_Å3": {"Mg": 5.1, "W": 14.5, "Rh": 22.4}}, "ground_state": {"method": "r²SCAN", "program": "our DFT code", "energy_above_hull_meV_per_atom": 102, "magnetic_order": "none"}, "run_times": {"this_property": ["Our DFT code, r²SCAN single point with Bader charges (10 atoms, 576 k-points): 46 s on 4 vCPUs (Intel Xeon)."]}}